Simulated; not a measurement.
{"formula": "TeSe2", "space_group": "R-3m", "property": "Seebeck coefficient against doping and temperature", "of": {"carriers": "electrons"}, "method": {"name": "Boltzmann equation at a constant relaxation time, on HSE06's bands with spin–orbit coupling, as our own script fitted them to its levels and r²SCAN's", "program": "The DFT code and BoltzTraP2 26.3.1", "known_error": "In our tests on 16 doped crystals with gaps under 1 eV in r²SCAN, it missed 66 measured coefficients by 20 μV/K in the median, and nine in ten by under 70."}, "notes": ["BoltzTraP2 interpolated the bands from 355 k-points that symmetry leaves distinct, and misses further points near the edges by about 1 meV.", "The undoped values hang on the gap, and the coefficient above all on the assumption that electrons and holes have the same relaxation time. At 300 K they hold only for a perfect crystal, since a real one's defects can outnumber so few carriers.", "Each mass is that of one parabolic band with as many electrons and the same conductivity or Seebeck coefficient. Those are of the electrons alone, and count the undoped crystal's own among them.", "The values without an axis are for grains of all orientations side by side.", "While one sign of carrier conducts, the coefficient depends on how the relaxation time changes with energy, and not on its length. The second set of values has scattering in proportion to the density of states, which in doped crystals missed measurements by more, nearly always falling short, and sometimes had the wrong sign.", "Doping only moves the Fermi level in the static crystal's bands, which is crude at 10²¹ per cm³. Phonon drag and polarons are left out, and whether the crystal can be so doped or so heated isn't calculated."], "caution": "Some of these results are doubtful; see the notes after them.", "values": {"net_doping_per_cm3": [1e+18, 1e+19, 1e+20, 1e+21], "seebeck_coefficient_microvolt_per_K": {"300 K": [-278, -113, -38, null], "600 K": [-180, -187, -79, null], "900 K": [-80, -153, -124, null]}, "seebeck_coefficient_with_scattering_by_density_of_states_microvolt_per_K": {"300 K": [-222, -67, 9, null], "600 K": [-240, -125, 2, null], "900 K": [-174, -142, -21, null]}, "seebeck_coefficient_by_axis_microvolt_per_K": {"a": {"300 K": [-279, -114, -39, null], "600 K": [-205, -190, -82, null], "900 K": [-113, -171, -126, null]}, "c": {"300 K": [-268, -102, -10, null], "600 K": [1, -154, -45, null], "900 K": [140, 1, -105, null]}}, "conductivity_over_relaxation_time_1e18_per_ohm_m_s": {"300 K": [0.17, 1.6, 10, null], "600 K": [0.37, 1.4, 9.6, null], "900 K": [1.4, 1.8, 8.6, null]}, "conductivity_over_relaxation_time_by_axis_1e18_per_ohm_m_s": {"a": {"300 K": [0.23, 2.1, 15, null], "600 K": [0.48, 1.9, 14, null], "900 K": [1.8, 2.5, 12, null]}, "c": {"300 K": [0.056, 0.48, 2.0, null], "600 K": [0.13, 0.41, 1.8, null], "900 K": [0.54, 0.56, 1.7, null]}}, "undoped_seebeck_coefficient_microvolt_per_K": {"300 K": -258, "600 K": -114, "900 K": -67}, "undoped_seebeck_coefficient_with_scattering_by_density_of_states_microvolt_per_K": {"300 K": -519, "600 K": -261, "900 K": -177}, "undoped_seebeck_coefficient_by_axis_microvolt_per_K": {"a": {"300 K": -309, "600 K": -151, "900 K": -102}, "c": {"300 K": 34, "600 K": 114, "900 K": 156}}, "undoped_conductivity_over_relaxation_time_1e18_per_ohm_m_s": {"300 K": 0.0057, "600 K": 0.3, "900 K": 1.3}, "undoped_conductivity_over_relaxation_time_by_axis_1e18_per_ohm_m_s": {"a": {"300 K": 0.0073, "600 K": 0.39, "900 K": 1.7}, "c": {"300 K": 0.0025, "600 K": 0.13, "900 K": 0.54}}, "undoped_carriers_of_each_sign_per_cm3": {"300 K": 2.6e+16, "600 K": 1.6e+18, "900 K": 8.2e+18}, "fermi_level_above_the_conduction_band_bottom_eV": {"300 K": [-0.01, 0.08, 0.3, null], "600 K": [-0.05, 0.05, 0.28, null], "900 K": [-0.03, 0.02, 0.24, null]}, "conductivity_mass_in_electron_masses": {"300 K": [0.17, 0.18, 0.27, null], "600 K": [0.19, 0.2, 0.29, null], "900 K": [0.24, 0.24, 0.33, null]}, "seebeck_mass_in_electron_masses": {"300 K": [0.18, 0.19, 0.27, null], "600 K": [0.2, 0.21, 0.3, null], "900 K": [0.25, 0.25, 0.34, null]}, "highest_power_factor_over_relaxation_time_1e10_W_per_m_K2_s": {"300 K": 3.3, "600 K": 11, "900 K": 20}, "doping_at_that_power_factor_per_cm3": {"300 K": 4e+20, "600 K": 5e+20, "900 K": 6e+20}, "seebeck_coefficient_at_that_power_factor_microvolt_per_K": {"300 K": -37, "600 K": -65, "900 K": -86}, "with_a_coefficient_of_at_least_100_microvolt_per_K": {"highest_power_factor_over_relaxation_time_1e10_W_per_m_K2_s": {"300 K": 2.0, "600 K": 5.9, "900 K": 17}, "doping_at_that_power_factor_per_cm3": {"300 K": 7e+18, "600 K": 5e+19, "900 K": 3e+20}, "seebeck_coefficient_at_that_power_factor_microvolt_per_K": {"300 K": -131, "600 K": -101, "900 K": -100}}, "gap_of_these_bands_eV": 0.32}, "structure": {"cell": {"a": 3.92, "c": 20.69}, "sites": [["Te", "3a", 0, 0, 0], ["Se", "6c", 0, 0, 0.4141]], "relaxed_in": "r²SCAN+rVV10", "starting_structure": "a calculated one from the Open Quantum Materials Database"}, "ground_state": {"method": "r²SCAN+rVV10", "program": "dft", "energy_above_hull_meV_per_atom": 48, "magnetic_order": "none"}, "notes_on_the_results": {"notes": ["The bands are r²SCAN's, corrected by a fit to HSE06's own levels at 60 k-points. Near the edges the fit misses a point that is left out of it by about 1 meV, on average.", "The bands have a gap of 0.32 eV, against a gap of 0.17 eV in r²SCAN with spin–orbit coupling.", "Within 0.3 eV of their bottom, the conduction bands have minima at the zone-boundary point k = (0, 0, 1.5) (one valley). Here k is in the reciprocal axes of the conventional cell. Valleys with a barrier of under 15 meV between them count as one.", "The undoped crystal's own electrons and holes change the coefficient by 10 μV/K or more up to 10¹⁸ per cm³ at 600 K and up to 10¹⁹ at 900 K, and the second set's often at heavier doping and lower temperature too. Those values hang on the gap, and on giving electrons and holes the same relaxation time.", "A null Seebeck coefficient at one doping is where the Fermi level would lie over 0.5 eV beyond the gap, which wasn't calculated.", "The highest power factor is sought among the dopings of 10¹⁷ to 10²¹ per cm³ that give the coefficient the carriers' own sign, and leave the Fermi level within 0.5 eV of the gap. At 300, 600 and 900 K it is still rising at one of those limits. At 300, 600 and 900 K its coefficient is under 100 μV/K in size, so the carriers' own conduction of heat would leave a poor thermoelectric.", "The remaining notes are on the crystal's structure and ground state.", "The crystal lies 48 meV per atom above another structure of this formula, one from the Materials Project in space group C2, whose strongest bonds, judged by their lengths, form chains.", "In r²SCAN+rVV10, a gap as narrow as this crystal's is often half the real one, or less."]}, "run_times": {"this_property": ["r²SCAN single point, 2 runs (3 atoms): 4 s (108 k-points) and 6 s (500 k-points) on 4 vCPUs (AMD EPYC).", "r²SCAN single point with band energies, 3 runs (3 atoms, 256 k-points): from 8 s (bands at 156 k-points) to 13 s (bands at 37 k-points) on 4 vCPUs, summing to 30 s.", "r²SCAN+SOC single point with band energies, 4 runs (3 atoms, 242 k-points): from 9 s (bands at 8 k-points) to 17 s (bands at 58 k-points) on 4 vCPUs (AMD EPYC), summing to 47 s.", "r²SCAN+SOC single point with band energies, 2 runs (3 atoms, 242 k-points): 11 s (bands at 168 k-points) and 11 s (bands at 169 k-points) on 16 vCPUs (AMD EPYC).", "Gaussian-process model of a hybrid's correction to the bands, 3 runs: 1 to 2 s each on 4 vCPUs (AMD EPYC), summing to 5 s.", "HSE06+SOC single point with band energies, 2 runs (3 atoms, 81 k-points, light settings): 44 s (bands at 28 k-points) and 47 s (bands at 20 k-points) on 16 vCPUs (AMD EPYC).", "BoltzTraP2, band interpolation and Boltzmann transport (3 atoms, 3 bands, 355 irreducible k-points): 26 s on 4 vCPUs (AMD EPYC).", "BoltzTraP2, band interpolation and search for valleys (3 atoms, 3 bands, 355 irreducible k-points): 23 s on 4 vCPUs (AMD EPYC).", "Together these used 40 vCPU-minutes."]}}